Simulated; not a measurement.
{"formula": "Bi2B8O15", "space_group": "P2_1", "property": "effective masses", "method": {"name": "r²SCAN without spin–orbit coupling or phonons, as the bare bands' conductivity masses, averaged over each edge's carriers at 300 K", "program": "The DFT code and BoltzTraP2 26.3.1", "known_error": "Without spin–orbit coupling, masses in compounds of Tl, Pb, Bi, Po or At can be far off, and in our tests on two lead chalcogenides were about four times the measured ones or more."}, "notes": ["A carrier's mass is the harmonic mean over directions.", "The distance to the next band is the least at one k-point, among the states within 0.1 eV of the edge.", "Spin–orbit coupling on its heavy atoms can change the masses markedly.", "Values are capped at 50 mₑ. A heavier mass is only rough, and the interpolation's noise can make it far too light.", "Coordinates of k are in the reciprocal axes of the conventional cell.", "The remaining notes are on the crystal's structure and ground state.", "With spin–orbit coupling a gap in r²SCAN is usually too narrow, so it needn't be nearer the real one than the gap without."], "caution": "Some of these results are doubtful; see the notes after them.", "values": {"electron_mass_mₑ": 2.0, "electron_masses_by_direction_mₑ": {"at 3° from a": 0.98, "along b": 3.0, "at 3° from the normal to the ab plane": 5.9}, "electron_density_of_states_mass_mₑ": 3.8, "effective_density_of_conduction_states_at_300_K_per_cm3": 1.8e+20, "conduction_bottom_at": "Γ", "distance_to_the_next_conduction_band_eV": 0.0, "hole_mass_mₑ": 2.1, "hole_masses_by_direction_mₑ": {"at 2° from the normal to the bc plane": 0.82, "at 2° from c": 4.2, "along b": "over 50"}, "hole_density_of_states_mass_mₑ": 3.2, "effective_density_of_valence_states_at_300_K_per_cm3": 1.5e+20, "valence_top_at": "zone-boundary point k = (0.5, 0, −0.5)", "distance_to_the_next_valence_band_eV": 0.0}, "structure": {"cell": {"a": 4.324, "b": 22.235, "c": 6.489, "beta": 105.02}, "sites": [["Bi", "2a", 0.112, 0, 0.3948], ["Bi", "2a", 0.3243, 0.1366, 0.165], ["B", "2a", 0.0442, 0.3204, 0.2809], ["B", "2a", 0.0658, 0.2944, 0.9301], ["B", "2a", 0.072, 0.1385, 0.5827], ["B", "2a", 0.1153, 0.2513, 0.588], ["B", "2a", 0.1876, 0.8861, 0.0107], ["B", "2a", 0.216, 0.4979, 0.2349], ["B", "2a", 0.349, 0.6354, 0.2017], ["B", "2a", 0.3632, 0.9958, 0.9821], ["O", "2a", 0.0867, 0.3063, 0.4884], ["O", "2a", 0.0995, 0.096, 0.4169], ["O", "2a", 0.1048, 0.1987, 0.4852], ["O", "2a", 0.1109, 0.0021, 0.7825], ["O", "2a", 0.1124, 0.8441, 0.1482], ["O", "2a", 0.1177, 0.8723, 0.7951], ["O", "2a", 0.1543, 0.2522, 0.8064], ["O", "2a", 0.1601, 0.2838, 0.1468], ["O", "2a", 0.1728, 0.641, 0.9963], ["O", "2a", 0.2435, 0.6344, 0.3805], ["O", "2a", 0.3251, 0.1304, 0.7819], ["O", "2a", 0.3209, 0.4971, 0.0551], ["O", "2a", 0.3242, 0.9378, 0.0918], ["O", "2a", 0.3392, 0.0405, 0.1433], ["O", "2a", 0.3933, 0.4944, 0.4403]], "relaxed_in": "r²SCAN", "starting_structure": "a calculated one from the Materials Project"}, "ground_state": {"method": "r²SCAN", "program": "dft", "energy_above_hull_meV_per_atom": 10, "magnetic_order": "none"}, "notes_on_the_results": {"notes": ["Holes, whose edge lies at the zone-boundary point k = (0.5, 0, −0.5): 0.82 mₑ at 2° from the normal to the bc plane, 4.18 at 2° from c and 520 along b, with a harmonic mean of 2.06. Their density-of-states mass, with all bands and valleys, is 3.22 mₑ. At the edge's own wavevector, the next band lies 0.01 eV lower. Among the states within 0.1 eV of the edge, that vertical distance falls to zero.", "HSE06 puts the conduction bottom at zone-boundary point k = (0, 0, 0.5), so the electrons' masses may differ from these.", "With spin–orbit coupling the conduction bottom is at a point near k = (0.11, 0, −0.31), so the electrons' masses may differ from these.", "The remaining notes are on the crystal's structure and ground state.", "The ground state's band edges weren't searched for again with spin–orbit coupling, so its gap with that may be too wide.", "Without spin–orbit coupling, a wide gap in r²SCAN of an oxide of Bi is typically within about 10% of the measured edge of absorption."]}, "run_times": {"this_property": ["r²SCAN single point with band energies, 6 runs (50 atoms, 21 k-points): from 59 s (bands at 59 k-points) to 3.4 min (bands at 252 k-points) on 16 vCPUs (AMD EPYC), summing to 15 min.", "BoltzTraP2, band interpolation and Boltzmann transport (50 atoms, 11 bands, 532 irreducible k-points): 11 s on 4 vCPUs (Intel Xeon).", "Together these used 3.9 vCPU-hours."]}}